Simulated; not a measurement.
{"formula": "Al2SnO4", "space_group": "Ama2", "property": "piezoelectric response", "method": {"name": "r²SCAN, from the Berry phases and stresses of strained cells, the Born charges and the vibrations at Γ, at 0 K", "program": "dft", "known_error": "In our tests of r²SCAN on three crystals like wurtzite, d₃₃ was 2 to 20% from the measured one, and a soft crystal's coefficients, or those whose electrons' and atoms' parts largely cancel, can be much further off."}, "notes": ["The coefficients are the independent ones of one domain, in Voigt's notation, with x along a and y in the plane of a and b. e is for a held strain, and d for a free crystal. Both change sign in the inverted crystal.", "The values leave out spin–orbit coupling.", "The remaining notes are on the crystal's structure and ground state.", "The gap in r²SCAN is typically 20 to 30% too narrow, by our tests."], "values": {"largest_longitudinal_e_C_per_m2": 0.96, "largest_longitudinal_d_pC_per_N": 22.8, "largest_shear_d_pC_per_N": 52.0, "size_of_hydrostatic_d_pC_per_N": 9.8, "largest_longitudinal_g_mV_m_per_N": 226, "largest_thickness_coupling_k2_percent": 12.5, "largest_shear_thickness_coupling_k2_percent": 35.0, "largest_clamped_film_e31f_C_per_m2": 1.15, "largest_harvesting_figure_GPa": 15.1, "e_C_per_m2": {"e15": 0.59, "e24": 0.71, "e31": 0.6, "e32": 0.84, "e33": 0.38}, "d_pC_per_N": {"d15": 11.6, "d24": 52.0, "d31": 1.9, "d32": 6.6, "d33": 1.3}, "elastic_constants_GPa": {"C11": 138, "C12": 43.1, "C13": 38.3, "C22": 112, "C23": 18.4, "C33": 143, "C44": 13.7, "C55": 51.0, "C66": 36.1}}, "structure": {"cell": {"a": 8.311, "b": 9.404, "c": 5.036}, "sites": [["Al", "8c", 0.0533, 0.1704, 0], ["Sn", "4b", 0.25, 0.051, 0.4803], ["O", "4a", 0, 0, 0.0947], ["O", "4b", 0.25, 0.1839, 0.1405], ["O", "8c", 0.0666, 0.1977, 0.6534]], "relaxed_in": "r²SCAN", "starting_structure": "a calculated one, made by putting other elements into a structure from the Materials Project or the Crystallography Open Database and relaxing it with the learned potential PET-OMat"}, "ground_state": {"method": "r²SCAN", "program": "dft", "energy_above_hull_meV_per_atom": 82, "magnetic_order": "none"}, "notes_on_the_results": {"notes": ["The longitudinal e is largest in size along (x, y, z) = (0.00, 0.77, 0.63), at +0.96 C/m². Of that, −0.06 comes from the electrons with the atoms held, and +1.02 from the atoms' shifts, to which the vibration at 81 cm⁻¹ (73% Sn and 24% O, by kinetic energy) gives +0.57.", "A plate's most nearly longitudinal thickness vibration has a coupling k² of up to 12.5%, with the plate's normal along (x, y, z) = (0.00, 0.78, 0.63). Along it, the static permittivity with the cell held is 8.5, and the stiffness against stretching is 85 GPa. A shear thickness vibration's k² is up to 35.0%, with the normal along b. Its motion is along (x, y, z) = (0.00, 0.00, 1.00), with an e of 0.71 C/m² in size and a stiffness at zero field of 13.7 GPa. The static permittivity along that normal is 7.8.", "In a film that its substrate holds in the plane, the transverse coefficient e₃₁,f, which is the charge on its faces for a stretch in the plane, is up to 1.15 C/m² in size, with the film's normal along (x, y, z) = (0.00, 0.95, 0.32). With that normal, e₃₁,f is −1.15 C/m² for a stretch along (x, y, z) = (0.00, −0.32, 0.95), against −0.20 for one across that. Of the −1.15, +0.39 comes from the electrons with the atoms held, and −1.54 from the atoms' shifts, to which the vibration at 81 cm⁻¹ (73% Sn and 24% O, by kinetic energy) gives −1.27. The harvesting figure e₃₁,f²/ε is up to 15.1 GPa, with the normal along (x, y, z) = (0.00, 0.94, 0.34), where the film's relative permittivity is 9.8.", "In size, the largest longitudinal d is 22.8 pC/N, along (x, y, z) = (0.00, 0.81, 0.58). The largest voltage coefficient g of a plate with electrodes on its faces, which is d over the free crystal's permittivity, both along its normal, is 226 mV m/N, along (x, y, z) = (0.00, 0.80, 0.60). The largest shear coefficient of any cut is 52.0 pC/N in size, with the field along b, and the shear in a plane that contains the field. The hydrostatic coefficient, which is the polarisation that an equal pressure on all sides gives, is 9.8 pC/N in size. For a field along the polar axis, in whichever sense gives the larger result, the least of the three principal strain coefficients is 1.3 pC/N, so the crystal swells in every direction."]}, "run_times": {"this_property": ["r²SCAN DFPT Γ-point phonons, permittivity and Born charges with their ground state (14 atoms, 48 k-points, further k-points of its own for the field's response): 66 s on 4 vCPUs (Intel Xeon 6975P-C).", "r²SCAN single point with Berry-phase polarisation, 7 runs (14 atoms, 75 k-points): 10 to 14 s each on 4 vCPUs (AMD EPYC), summing to 88 s.", "Together these used 10 vCPU-minutes."]}}